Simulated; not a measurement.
{"formula": "ZrTaFe2", "space_group": "P4/mmm", "property": "altermagnetism and spin splitting", "method": {"name": "r²SCAN", "program": "dft", "known_error": "Its classing of a given order agreed with a second analysis for all 137 antiferromagnets in our tests, so it is as sure as the calculated order and structure."}, "notes": ["The values leave out spin–orbit coupling.", "The remaining notes are on the crystal's structure and ground state.", "r²SCAN puts the magnetic metals Cr, Fe and Co too low in energy beside many of their compounds, so one that has been made can seem unstable, most of all where that element is among its competing phases.", "r²SCAN can give a metal moments that are too large, or that the real one lacks, and can choose the wrong order."], "caution": "The crystal's structure or ground state is in some doubt; see the notes after the results.", "values": {"is_altermagnet": false, "largest_spin_moment_within_a_sphere_μB": 1.52}, "structure": {"cell": {"a": 3.089, "c": 6.373}, "sites": [["Zr", "1a", 0, 0, 0], ["Ta", "1b", 0, 0, 0.5], ["Fe", "2h", 0.5, 0.5, 0.2691]], "relaxed_in": "r²SCAN", "starting_structure": "a calculated one from the Alexandria database"}, "ground_state": {"method": "r²SCAN", "program": "dft", "energy_above_hull_meV_per_atom": 116, "magnetic_order": "antiferromagnetic"}, "notes_on_the_results": {"notes": ["In the calculated order, spins are parallel out to 2.94 Å, and opposed in half of the Fe–Fe pairs at 3.09 Å and in none at 3.43 Å. The real crystal's pattern can be another.", "It isn't an altermagnet, since a translation takes one spin's atoms to the other's, which makes the two spins' bands the same at every k-point. None of the orders that were searched is one.", "The remaining notes are on the crystal's structure and ground state.", "In its magnetic order, a distortion strains the crystal by up to 1.1%, which is averaged out in the structure that is given."]}}